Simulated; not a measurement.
{"formula": "Sr3SiH2", "space_group": "Cmcm", "property": "spin–orbit splittings at the band edges", "method": {"name": "r²SCAN with spin–orbit coupling", "program": "dft", "known_error": "In our tests on 11 semiconductors with no atom heavier than tellurium, r²SCAN's split-off energies were typically 5% under the measured ones (in Carrier and Wei, arXiv:cond-mat/0403409), while its gaps are usually too narrow, and its spin splittings have had only one test against measurement (Sakano et al., arXiv:1205.3005)."}, "notes": ["The bands, and so the gap, were made self-consistent with spin–orbit coupling, with no atom moved.", "The crystal has an inversion, which with time reversal keeps every level twofold, so no band's spins are split."], "caution": "The crystal's structure or ground state is in some doubt; see the notes after the results.", "values": {"r²SCAN_gap_without_the_coupling_eV": 0.61, "r²SCAN_gap_with_the_coupling_eV": 0.61, "valence_top_at": "Γ", "conduction_bottom_at": "Γ", "valence_spin_splitting_meV": 0, "valence_spin_splitting_coefficient_α_eV_Å": 0, "conduction_spin_splitting_meV": 0, "conduction_spin_splitting_coefficient_α_eV_Å": 0}, "structure": {"cell": {"a": 9.322, "b": 12.358, "c": 5.197}, "sites": [["Sr", "4c", 0, 0.1109, 0.25], ["Sr", "8g", 0.1984, 0.3779, 0.25], ["Si", "4c", 0, 0.7098, 0.25], ["H", "8e", 0.1594, 0, 0]], "relaxed_in": "r²SCAN+rVV10", "starting_structure": "a calculated one from the Alexandria database"}, "ground_state": {"method": "r²SCAN+rVV10", "program": "dft", "energy_above_hull_meV_per_atom": 55, "magnetic_order": "none"}, "notes_on_the_results": {"notes": ["Without the coupling, the valence edge at Γ has three levels within 247 meV. With it, the second pair of levels there lies 110 meV lower than the first, and the third 247 meV lower. The closest fit to one threefold level has a split-off energy of 12 meV. That doesn't count as a value, since unrelated levels can fit so small an energy by chance.", "Without the coupling, the conduction edge isn't a threefold level that lies clear of the other bands, so it gets no split-off energy.", "The remaining notes are on the crystal's structure and ground state.", "At its size, the gap in r²SCAN+rVV10 is typically 20 to 40% too narrow, by our tests, and can be under half the real one."]}, "run_times": {"this_property": ["r²SCAN single point, 2 runs (12 atoms): 9 s (32 k-points) and 17 s (120 k-points) on 4 vCPUs (Intel Xeon).", "r²SCAN single point with band energies (12 atoms, 80 k-points, bands at 86 k-points): 9 s on 16 vCPUs (Intel Xeon).", "r²SCAN single point with band energies (12 atoms, 80 k-points, bands at 4 k-points): 15 s on 4 vCPUs (Intel Xeon).", "r²SCAN+SOC single point with band energies (12 atoms, 54 k-points, with a search for the band edges over many further k-points): 8 s on 16 vCPUs (Intel Xeon).", "Together these used 7.3 vCPU-minutes."]}}